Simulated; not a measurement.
{"formula": "HfZrMo", "space_group": "I4mm", "property": "relaxed structure and formation energy", "method": {"name": "r²SCAN", "program": "dft", "known_error": "On alloys and other crystals with few anions or none in our tests, it missed measured formation enthalpies by 0.05 eV per atom and volumes by 1.5% on average. Its competing phases and elements may have used any of our builds. Put on one zero, their energies agreed within 0.13 meV per atom in nine of ten, but about one magnetic run in fifty ended in another state."}, "notes": ["A learned potential took the relaxation's first steps, and DFT finished it. No distortion of lower symmetry was looked for, except any that an order of spins or orbitals brings, so the crystal may be unstable against one.", "The values with spin–orbit coupling rest on a further run, with no atom moved and the spins started along c. All the others leave it out.", "The hull is built from a list of measured and predicted phases of these elements, in the same method. Most of those were relaxed by a learned potential and then loosely by DFT, which in a few left the potential's cell as it was.", "In our tests the cohesive energies of 22 transition metals missed by 0.4 eV per atom on average, and a compound carries its elements' errors in proportion.", "The states at the Fermi level are averaged over about 0.1 eV.", "The formation energy is relative to hcp Hf, ω-Zr (lower in r²SCAN than its usual form) and bcc Mo.", "Our list of phases has no other structure of this formula, so none was compared."], "caution": "Some of these results are doubtful; see the notes after them.", "structure": {"cell": {"a": 3.38, "c": 10.591}, "sites": [["Hf", "2a", 0, 0, 0], ["Zr", "2a", 0, 0, 0.2933], ["Mo", "2a", 0, 0, 0.644]], "relaxed_in": "r²SCAN", "before_relaxation": {"source": "a calculated one from the Alexandria database", "space_group": "I4mm", "cell": {"a": 3.389, "c": 10.49}, "sites": [["Hf", "2a", 0, 0, 0], ["Zr", "2a", 0, 0, 0.298], ["Mo", "2a", 0, 0, 0.6464]]}}, "values": {"formation_energy_eV_per_atom": 0.021, "energy_above_hull_meV_per_atom": 119, "cohesive_energy_eV_per_atom": 5.87, "band_gap_eV": 0.0, "states_at_fermi_level_per_eV_per_atom": 1.08, "unenhanced_sommerfeld_coefficient_mJ_per_K2_per_mol_of_atoms": 2.56, "density_g_per_cm3": 10.03, "volume_Å3_per_atom": 20.17, "magnetic_order": "ferromagnetic", "kind_of_order_is_decided_in_this_method": false, "net_moment_μB_per_formula_unit": 0.7, "formation_energy_with_spin_orbit_eV_per_atom": 0.018, "band_gap_with_spin_orbit_eV": 0.0, "states_at_fermi_level_with_spin_orbit_per_eV_per_atom": 1.12, "dimensions_of_bonding": 3, "is_polar": true, "nearest_neighbours_Å": {"Hf–Mo": 2.84, "Zr–Mo": 2.87}, "neighbours": {"Hf": "4 Mo at 2.84 Å, 5 Zr (1 at 3.11 and 4 at 3.24 Å) and 4 Hf at 3.38 Å", "Zr": "4 Mo at 2.87 Å, 5 Hf (1 at 3.11 and 4 at 3.24 Å) and 4 Zr at 3.38 Å", "Mo": "4 Hf at 2.84 Å and 4 Zr at 2.87 Å"}, "shortest_distances_of_other_pairs_Å": {"Mo–Mo": 3.38}, "lowest_mixture_of_other_formulas": [{"formula": "HfMo2", "space_group": "Fd-3m", "share_of_atoms": 0.5, "formation_energy_eV_per_atom": -0.166, "structure_is_from": "the Materials Project"}, {"formula": "HfZr2", "space_group": "P6/mmm", "share_of_atoms": 0.5, "formation_energy_eV_per_atom": -0.03, "structure_is_from": "OQMD"}], "energy_above_that_mixture_meV_per_atom": 119}, "notes_on_the_results": {"notes": ["The magnetic order is undecided, since the lowest states are too close to rank with confidence. DFT often gives a metal weak moments that the real one lacks, so this one's may not be real."]}, "run_times": {"relaxation_and_ground_state": ["The learned potential PET-MAD, first guess at the structure, which DFT may not use (3 atoms): 10 s on 4 vCPUs (AMD EPYC).", "r²SCAN single point, 11 runs: from 7 s (3 atoms, 512 k-points, light settings) to 68 s (6 atoms, 288 k-points, spin-polarised, light settings) on 4 vCPUs (Intel Xeon), summing to 4.9 min.", "r²SCAN single point (6 atoms, 2,000 k-points, spin-polarised): 19 s on 16 vCPUs (AMD EPYC).", "r²SCAN relaxation (3 atoms, 800 k-points, spin-polarised, 5 steps): 36 s on 4 vCPUs (Intel Xeon).", "r²SCAN relaxation (3 atoms, 4,000 k-points, spin-polarised, 4 steps): 44 s on 16 vCPUs (Intel Xeon).", "r²SCAN single point with band energies (3 atoms, 4,000 k-points, bands at 348 k-points, spin-polarised): 28 s on 16 vCPUs (Intel Xeon).", "r²SCAN single point with density of states (3 atoms, 3,087 k-points, spin-polarised): 72 s on 4 vCPUs (Intel Xeon).", "r²SCAN+SOC single point with density of states (3 atoms, 3,087 k-points): 42 s on 16 vCPUs (Intel Xeon).", "Together these used 63 vCPU-minutes."]}}